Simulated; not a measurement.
{"formula": "Co5Al2GeB2", "space_group": "P4/mbm", "property": "relaxed structure and formation energy", "method": {"name": "r²SCAN", "program": "dft", "known_error": "On magnetic metals in our tests, it missed measured formation enthalpies by 0.08 eV per atom and volumes by 2% on average. Its competing phases and elements may have used any of our builds. Put on one zero, their energies agreed within 0.13 meV per atom in nine of ten, but about one magnetic run in fifty ended in another state."}, "notes": ["A learned potential took the relaxation's first steps, and DFT finished it. No distortion of lower symmetry was looked for, except any that an order of spins or orbitals brings, so the crystal may be unstable against one.", "The hull is built from a list of measured and predicted phases of these elements, in the same method. Most of those were relaxed by a learned potential and then loosely by DFT, which in a few left the potential's cell as it was.", "In our tests the cohesive energies of 22 transition metals missed by 0.4 eV per atom on average, and a compound carries its elements' errors in proportion.", "The states at the Fermi level are averaged over about 0.1 eV.", "A label such as Co1 counts that element's sites, in the structure's order.", "Our list of phases has no other structure of this formula, so none was compared.", "r²SCAN puts the magnetic metals Cr, Fe and Co too low in energy beside many of their compounds, so one that has been made can seem unstable, most of all where that element is among its competing phases. In our tests, the formation energies of CoSb, Co₂P, Zr₂Co, HfCo₂, FeGe, FeSi and Cr₃Si lay about 0.1 to 0.2 eV per atom above measured ones, but those of Pt's alloys with Cr or Fe (CrPt₃, FePt, FePt₃ and Fe₃Pt) lay about as far below."], "caution": "Some of these results are doubtful; see the notes after them.", "structure": {"cell": {"a": 8.482, "c": 2.793}, "sites": [["Co", "2c", 0, 0.5, 0.5], ["Co", "8j", 0.0739, 0.2146, 0.5], ["Al", "4g", 0.1736, 0.6736, 0], ["Ge", "2a", 0, 0, 0], ["B", "4g", 0.3761, 0.8761, 0]], "relaxed_in": "r²SCAN", "before_relaxation": {"source": "a calculated one from the Alexandria database", "space_group": "P4/mbm", "cell": {"a": 8.448, "c": 2.884}, "sites": [["Co", "2c", 0, 0.5, 0.5], ["Co", "8j", 0.0735, 0.2157, 0.5], ["Al", "4g", 0.1736, 0.6736, 0], ["Ge", "2a", 0, 0, 0], ["B", "4g", 0.3766, 0.8766, 0]]}}, "values": {"formation_energy_eV_per_atom": -0.316, "energy_above_hull_meV_per_atom": 35, "cohesive_energy_eV_per_atom": 5.02, "band_gap_eV": 0.0, "states_at_fermi_level_per_eV_per_atom": 0.3, "unenhanced_sommerfeld_coefficient_mJ_per_K2_per_mol_of_atoms": 0.71, "density_g_per_cm3": 7.32, "volume_Å3_per_atom": 10.05, "magnetic_order": "ferromagnetic", "kind_of_order_is_decided_in_this_method": false, "net_moment_μB_per_formula_unit": 1.64, "dimensions_of_bonding": 3, "is_polar": false, "nearest_neighbours_Å": {"Co–B": 2.0, "Co–Ge": 2.38, "Al–B": 2.43}, "neighbours": {"Co1": "4 B at 2.04 Å, 6 Co (4 at 2.50 and 2 at 2.79 Å) and 4 Al at 2.51 Å", "Co2": "2 B at 2.00 Å (88° apart), 2 Ge at 2.38 Å, 6 Co at 2.50 to 2.79 Å and 4 Al (2 at 2.58 and 2 at 2.69 Å)", "Al": "3 B (1 at 2.43 and 2 at 2.56 Å), 10 Co (2 at 2.51, 4 at 2.58 and 4 at 2.69 Å) and 2 Al at 2.79 Å", "Ge": "8 Co at 2.38 Å and 2 Ge at 2.79 Å", "B": "6 Co (4 at 2.00 and 2 at 2.04 Å) and 3 Al (1 at 2.43 and 2 at 2.56 Å)"}, "shortest_distances_of_other_pairs_Å": {"Al–Ge": 3.14}, "lowest_mixture_of_other_formulas": [{"formula": "CoAl", "space_group": "Pm-3m", "share_of_atoms": 0.4, "formation_energy_eV_per_atom": -0.537, "structure_is_from": "the Materials Project"}, {"formula": "CoB", "space_group": "Pnma", "share_of_atoms": 0.4, "formation_energy_eV_per_atom": -0.287, "structure_is_from": "the Materials Project"}, {"formula": "CoGe", "space_group": "Pnma", "share_of_atoms": 0.2, "formation_energy_eV_per_atom": -0.104, "structure_is_by_analogy": true}], "energy_above_that_mixture_meV_per_atom": 35}, "notes_on_the_results": {"notes": ["The formation energy is relative to ferromagnetic fcc Co (lower in r²SCAN than its usual form), fcc Al, diamond Ge and α-rhombohedral B.", "The magnetic order is undecided, since the lowest states are too close to rank with confidence. DFT often gives a metal weak moments that the real one lacks, so this one's may not be real."]}, "run_times": {"relaxation_and_ground_state": ["The learned potential PET-OMat, first guess at the structure, which DFT may not use (20 atoms): 8 s on 4 vCPUs (AMD EPYC).", "r²SCAN single point, 6 runs (20 atoms): from 12 s (162 k-points, light settings) to 28 s (180 k-points, spin-polarised, light settings) on 4 vCPUs, summing to 2.1 min.", "r²SCAN single point, 78 runs: from 10 s to 2.5 min (both of those: 20 atoms, 162 k-points, spin-polarised, light settings) on 16 vCPUs, summing to 42 min.", "r²SCAN relaxation, 11 runs (20 atoms): from 11 s (180 k-points, 6 steps) to 2.1 min (450 k-points, spin-polarised, 9 steps) on 16 vCPUs (AMD EPYC), summing to 8.5 min.", "r²SCAN single point, 6 runs (20 atoms, 162 k-points, spin-polarised, light settings): 27 s to 5.6 min each on 16 vCPUs, summing to 22 min.", "r²SCAN single point with band energies (20 atoms, 450 k-points, bands at 122 k-points, spin-polarised): 34 s on 16 vCPUs (Intel Xeon).", "Together these used 20 vCPU-hours."]}}